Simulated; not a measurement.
{"formula": "FeCo2RhN", "space_group": "P4/mmm", "property": "optical response and colour of a metal", "method": {"name": "r²SCAN", "program": "dft", "known_error": "In our tests on 21 metals, its reflectance near 633 nm missed the measured one by 4 percentage points in the median, but by 19 to 28 in copper, TiN and AuAl₂, and in an earlier test by 38 in VN."}, "notes": ["The spectrum is that of independent particles, without local fields or spin–orbit coupling. The free electrons' damping isn't calculated, but taken as 0.1 eV. The transitions between bands are smeared by 0.1 eV, and their lifetimes, which would smooth peaks and dips, are left out.", "A reflectance is a flat surface's at normal incidence, and the colour is that of its mirror reflection in daylight. They and ε are means over polarisations. The film is free-standing and has that mean ε, and the sunlight is AM1.5G. The sphere is far smaller than the wavelength, and a value for a range is a mean over photon energy. The dip is the lowest clear local minimum from 390 to 750 nm, and its place is only rough.", "These are the figures of the magnetic order that is given, and can change much with that order. The plasma energy and colour can be far off if the moments are false.", "The lowest plasmon is taken as the first energy at which ε₁ rises through zero with an ε₂ under 2, or under 5 if that zero is sharp. The strongest peak of energy loss can lie far higher. Over 8 eV ε₁ often grazes zero, so the plasmon can be many eV wide, and another zero could have counted. Its energy hasn't been tested against measurement.", "The remaining notes are on the crystal's structure and ground state.", "r²SCAN can give a metal moments that are too large, or that the real one lacks, and can choose the wrong order."], "caution": "The crystal's structure or ground state is in some doubt; see the notes after the results.", "values": {"unscreened_plasma_energy_of_free_electrons_eV": 3.79, "least_unscreened_plasma_energy_over_polarisations_eV": 3.66, "polarisation_of_plasmon_and_onset": "none, as they are those of the mean ε", "lowest_plasmon_eV": 9.45, "interband_onset_eV": null, "reflectance_percent": {"450 nm": 54, "550 nm": 57, "633 nm": 50, "650 nm": 50}, "permittivity_at_633_nm": {"ε1": 5.5, "ε2": 20}, "dip_in_reflectance": {"wavelength_nm": 630, "reflectance_percent": 50}, "interband_ε2": {"0.5 eV": 47, "0.75 eV": 37, "1 eV": 31, "1.25 eV": 30, "1.5 eV": 27, "2 eV": 21, "3 eV": 14, "5 eV": 8.2}, "colour_CIELAB": {"L*": 79, "a*": -5, "b*": 1, "C*": 5}, "sunlight_absorbed_by_an_opaque_piece_percent": 43, "daylight_through_a_10_nm_film_percent": 18, "width_of_hyperbolic_range_eV": 0.0, "absorption_of_a_small_sphere_in_water_um2_per_um3": {"400 to 700 nm": 13, "700 to 1350 nm": 5.1}, "mean_interband_ε2_from_800_to_2500_nm": 33}, "structure": {"cell": {"a": 3.743, "c": 3.878}, "sites": [["Fe", "1a", 0, 0, 0], ["Co", "2e", 0, 0.5, 0.5], ["Rh", "1c", 0.5, 0.5, 0], ["N", "1b", 0, 0, 0.5]], "relaxed_in": "r²SCAN", "starting_structure": "a calculated one from the Alexandria database"}, "ground_state": {"method": "r²SCAN", "program": "dft", "energy_above_hull_meV_per_atom": 56, "magnetic_order": "ferromagnetic"}, "notes_on_the_results": {"notes": ["The free electrons' plasma energy is 3.79 eV (3.7 across c and 4.0 along c). The mean ε₁ first rises through zero at 1.04 eV, but with an ε₂ of 31 that is too damped to count as a plasmon. The lowest zero that is sharp, or has little loss, is the plasmon at 9.45 eV.", "Up to 8 eV, the mean ε₂ of the transitions between bands has a local peak of 26 at 2.2 eV. It is already over 1 at 0.3 eV, the lowest energy that is looked at, so no onset is given. A clear window, in which it stays under 1 just above the plasmon, is looked for only where the plasmon lies under 5 eV.", "At 633 nm, depending on the polarisation, it reflects 52% across c and 45% along c, a contrast of 8 points by the unrounded values.", "The absorption of a small sphere of it in water has no strong, clear peak between 0.5 and 5 eV, but rises to 64 μm² per μm³ by 5 eV. The sphere's plasmon needs ε₁ near −3.5 and a small ε₂.", "From 1.41 eV to 1.80 eV, ε₁ is negative for one polarisation and positive for another, and that is the widest of several such stretches. But to count as hyperbolic it has to be larger in size than ε₂ in both, and no such range is 0.05 eV wide. Within that stretch it comes nearest at 1.70 eV, where ε is 4.3 + 23i across c and −3.5 + 18i along c.", "The remaining notes are on the crystal's structure and ground state.", "The ground state leaves out spin–orbit coupling, which is strong on Rh, and can change or remove the moments, and with them the order and any gap."]}, "run_times": {"this_property": ["r²SCAN single point with independent-particle optics (5 atoms, 1,568 k-points, 392-point k-mesh for the optics, 79 bands, k·p interpolation between the k-points, spin-polarised): 75 s on 4 vCPUs (AMD EPYC)."]}}